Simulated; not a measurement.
{"material": "amorphous SiO₂/largely crystalline HfO₂ with an oxide layer of 50% Lu and 50% Nb", "family": "dipole layers between amorphous silica and largely crystalline hafnia", "design": {"dopant": "Nb", "codopant": "Lu", "share": 50}, "added_cations_1e14_per_cm2": {"Lu": 3.63, "Nb": 3.63}, "method": "Learned potentials made this structure. NEP89 quenched the two films, and PET-MAD relaxed them, and then, with every mass set to 25 u, melted the middle of the stack at 5000 K, held it at 3200 K for 4.5 ps, cooled it to 1400 K in 9 ps and then to 100 K, and relaxed it. r²SCAN at 500 eV (PAW, Γ point, dipole correction) then relaxed it for up to 12 steps, towards 0.12 eV/Å. Atoms tagged 0 stayed where the potentials put them, and those tagged 2 moved as one body. The undoped stacks' and crystalline oxides' values were calculated beforehand in the DFT code, with the same PAW files. A threshold shift is the vacuum step of a blank, which is the same stack with a layer of HfO₂, less this stack's.", "check_against_measurements": "This method missed its check: for six elements, differences between mean shifts were 0.32 V off, where 0.25 was allowed and predicting no change gives 0.44. That supports a large change's direction, and not its size. The other quantities are unchecked. No measured shift was compared for Lu. No measured shift was compared for Nb.", "limits": "There is no silicon channel, gate metal or fixed charge, and the layer was put at the interface by hand. The potentials have no explicit long-range electrostatics. PET-MAD's energies favour large dipoles more than r²SCAN's do, so it probably exaggerates differences between layers. The slab's free faces can set its gap. The melt's height is fixed by an assumed volume for each oxide, which the added thickness mostly repeats.", "note": "This is one small glass. Its step scatters from glass to glass by 0.6 to 1.2 V, depending on the layer, so only the mean of many is a prediction. A state's shares are as the DFT code divides it among the atoms, and another division would give other shares.", "zero_of_the_shifts": "The blank only adds HfO₂ to HfO₂, which should shift nothing, yet its vacuum step lies 0.26 ± 0.05 V from that of the stack with no layer, for an unknown cause. So the zero of these shifts is unsure by about that much, and those from the blank were mostly more negative than the measured ones.", "threshold_shift_of_all_cells_V": {"mean": 0.104, "standard_error": 0.074, "cells": 128, "mean_from_the_stack_with_no_layer": 0.369}, "r2SCAN": {"vacuum_step_hafnia_less_silica_eV": -1.032, "slab_gap_eV": 3.351, "highest_filled_state_shares": {"O": 0.95, "Si": 0.0, "Hf": 0.05, "Nb": 0.0, "Lu": 0.0}, "lowest_empty_state_shares": {"O": 0.32, "Si": 0.0, "Hf": 0.06, "Nb": 0.62, "Lu": 0.0}, "threshold_shift_V": -0.32, "largest_force_left_eV_per_angstrom": 0.117, "dopants": {"Lu": {"effective_coordination_number": 5.05, "oxygen_bond_angstrom": 2.194, "share_of_its_oxygens_on_Si": 0.25, "share_of_its_oxygens_on_Hf": 0.7}, "Nb": {"effective_coordination_number": 4.64, "oxygen_bond_angstrom": 1.91, "share_of_its_oxygens_on_Si": 0.11, "share_of_its_oxygens_on_Hf": 0.79}}, "Si_O_Si_bridges": 44, "oxygens_on_one_Si": 8, "O_O_bonds": 0}, "structure_from_the_learned_potentials": {"cell_angstrom": [10.5, 10.5, 29.0], "elements": "O O O O Si O O Si O Si O Si O O O O O Si Si O O Si Si Si O Si O O O Si O O O Si Si O O O Si O Si O O Si O Si O O Si O O O O O Si O O O O O O Si O Si Si O O O Si O O Si O O Hf O O O O O Hf O Hf Hf O O O Hf Hf O Hf Hf O O Hf Hf O O O O O O O O O Hf O O Hf Hf O O O O O O O Hf O O O Hf Hf Hf O Hf Hf O O O Hf O O O Hf O O O Hf O Hf O Hf O O O O Nb O O O Nb O O Lu Lu Lu Lu O O O Nb O O O O O Nb", "tags": "111010101100111010101010011111110101000001110000000000011001110011110001112212122212112122222111111122121221212212112121112111222212211221112122111111111111111111111111", "positions_angstrom": [[10.327, 4.28, 10.323], [7.951, 8.132, 9.727], [9.746, 2.324, 11.955], [5.884, 2.443, 5.367], [2.657, 1.494, 11.308], [0.564, 1.267, 5.282], [6.566, 2.152, 12.135], [8.22, 1.629, 8.167], [8.873, 5.861, 8.865], [4.212, 4.974, 10.243], [4.979, 0.571, 7.132], [3.121, 4.092, 7.549], [1.601, 0.295, 11.592], [0.796, 9.202, 9.579], [1.543, 8.28, 11.927], [8.508, 2.124, 5.127], [9.88, 4.68, 13.214], [9.2, 8.319, 5.744], [1.536, 7.971, 8.859], [8.0, 7.351, 5.138], [5.739, 1.063, 9.701], [5.835, 0.018, 8.385], [8.715, 8.088, 11.211], [1.862, 1.843, 8.644], [3.276, 1.653, 5.498], [4.525, 7.635, 8.958], [8.542, 2.215, 9.644], [5.082, 6.387, 9.898], [3.29, 4.857, 8.932], [10.089, 5.821, 9.909], [5.724, 3.441, 14.401], [0.9, 6.517, 9.238], [7.012, 6.582, 7.415], [9.651, 3.072, 13.397], [3.934, 6.487, 6.036], [3.046, 7.975, 9.581], [9.583, 1.3, 7.364], [5.411, 6.386, 5.342], [4.66, 1.943, 6.316], [0.157, 7.94, 5.095], [6.974, 6.236, 5.814], [9.663, 9.39, 11.503], [3.034, 1.616, 9.693], [6.666, 2.323, 13.774], [1.915, 0.639, 7.552], [9.534, 1.0, 5.76], [1.792, 3.168, 7.681], [2.84, 7.321, 5.177], [8.152, 7.243, 8.375], [7.395, 0.229, 7.979], [2.162, 9.77, 5.291], [4.149, 7.168, 7.478], [7.429, 4.682, 5.495], [3.195, 5.057, 6.262], [1.643, 8.293, 5.674], [4.18, 1.307, 11.841], [3.148, 5.425, 11.407], [9.048, 9.944, 5.493], [7.467, 2.858, 7.409], [9.652, 6.744, 11.179], [5.03, 3.608, 10.565], [9.913, 2.688, 10.387], [4.41, 3.12, 7.406], [1.981, 0.748, 5.907], [5.397, 2.018, 11.004], [0.544, 1.868, 9.587], [5.424, 8.994, 8.806], [2.069, 2.858, 11.827], [7.337, 3.072, 5.801], [9.196, 7.953, 7.347], [1.437, 8.235, 7.271], [0.776, 9.465, 11.196], [9.125, 8.739, 18.298], [0.833, 8.512, 20.172], [2.256, 0.492, 23.477], [0.504, 6.89, 23.902], [2.049, 6.409, 13.686], [2.26, 9.738, 21.893], [7.226, 8.409, 20.191], [5.757, 9.746, 21.89], [9.255, 0.493, 23.475], [5.756, 7.218, 22.09], [7.41, 7.444, 18.372], [5.756, 0.495, 23.474], [0.674, 5.67, 19.359], [10.178, 7.571, 14.858], [5.756, 1.968, 22.084], [3.19, 7.282, 12.224], [7.507, 8.332, 22.373], [7.507, 4.45, 23.847], [5.756, 5.745, 23.478], [0.508, 3.078, 22.375], [4.008, 4.449, 23.85], [5.977, 6.029, 18.489], [9.422, 4.374, 19.725], [2.16, 10.179, 16.583], [4.278, 0.514, 19.681], [3.896, 3.248, 20.19], [7.911, 9.451, 15.776], [4.13, 8.441, 20.203], [0.506, 4.448, 23.847], [9.257, 7.214, 22.081], [7.308, 0.998, 20.168], [7.509, 6.892, 23.9], [7.427, 3.739, 20.164], [7.507, 3.082, 22.373], [2.256, 7.211, 22.087], [2.891, 4.123, 14.871], [4.005, 8.33, 22.377], [5.983, 10.233, 16.016], [7.507, 9.7, 23.848], [0.505, 9.697, 23.844], [2.375, 8.739, 15.251], [2.256, 1.961, 22.086], [2.328, 3.671, 17.816], [1.962, 0.655, 18.508], [4.004, 6.891, 23.905], [5.476, 4.53, 19.759], [9.258, 1.964, 22.086], [5.652, 3.181, 18.242], [5.76, 8.628, 17.93], [2.196, 4.368, 19.738], [4.006, 3.081, 22.375], [1.797, 6.919, 15.571], [8.81, 6.312, 19.405], [7.394, 2.188, 18.629], [2.256, 5.741, 23.479], [5.756, 4.496, 21.892], [4.006, 1.641, 23.901], [4.008, 9.699, 23.85], [6.062, 10.018, 19.75], [7.505, 1.642, 23.899], [9.254, 9.741, 21.89], [6.385, 0.95, 14.565], [4.178, 7.323, 18.329], [9.257, 4.491, 21.889], [0.506, 1.639, 23.905], [2.776, 8.752, 18.052], [2.612, 9.83, 19.8], [5.518, 8.624, 14.884], [9.256, 5.744, 23.473], [0.482, 5.079, 15.912], [0.507, 8.327, 22.372], [2.259, 4.49, 21.894], [6.642, 0.559, 17.766], [3.704, 5.752, 19.561], [9.044, 3.208, 18.183], [6.047, 7.634, 13.456], [7.653, 7.978, 12.413], [0.543, 3.269, 20.273], [6.903, 6.173, 14.518], [9.474, 8.701, 16.242], [8.41, 6.867, 16.727], [4.841, 8.383, 12.151], [9.019, 5.802, 14.94], [3.754, 1.887, 18.085], [5.003, 5.158, 15.15], [1.628, 4.448, 12.968], [3.573, 6.395, 16.578], [0.66, 7.514, 17.297], [0.47, 2.791, 14.348], [10.426, 7.44, 18.971], [4.158, 0.321, 16.631], [2.114, 1.676, 16.118], [0.146, 10.121, 16.296], [4.606, 6.312, 13.488], [8.242, 2.775, 14.113], [1.578, 3.443, 15.949]]}, "structure_after_r2SCAN": {"cell_angstrom": [10.5, 10.5, 29.0], "elements": "O O O O Si O O Si O Si O Si O O O O O Si Si O O Si Si Si O Si O O O Si O O O Si Si O O O Si O Si O O Si O Si O O Si O O O O O Si O O O O O O Si O Si Si O O O Si O O Si O O Hf O O O O O Hf O Hf Hf O O O Hf Hf O Hf Hf O O Hf Hf O O O O O O O O O Hf O O Hf Hf O O O O O O O Hf O O O Hf Hf Hf O Hf Hf O O O Hf O O O Hf O O O Hf O Hf O Hf O O O O Nb O O O Nb O O Lu Lu Lu Lu O O O Nb O O O O O Nb", "tags": "111010101100111010101010011111110101000001110000000000011001110011110001112212122212112122222111111122121221212212112121112111222212211221112122111111111111111111111111", "positions_angstrom": [[10.331, 4.296, 10.297], [7.965, 8.164, 9.704], [9.782, 2.322, 11.932], [5.884, 2.443, 5.367], [2.697, 1.535, 11.297], [0.564, 1.267, 5.282], [6.639, 2.171, 12.052], [8.22, 1.629, 8.167], [8.868, 5.869, 8.873], [4.235, 4.983, 10.218], [4.979, 0.571, 7.132], [3.121, 4.092, 7.549], [1.644, 0.34, 11.596], [0.855, 9.266, 9.552], [1.571, 8.32, 11.884], [8.508, 2.124, 5.127], [9.936, 4.691, 13.119], [9.2, 8.319, 5.744], [1.546, 7.994, 8.861], [8.0, 7.351, 5.138], [5.743, 1.068, 9.684], [5.835, 0.018, 8.385], [8.748, 8.158, 11.173], [1.862, 1.843, 8.644], [3.276, 1.653, 5.498], [4.539, 7.637, 8.948], [8.549, 2.228, 9.635], [5.111, 6.396, 9.884], [3.301, 4.875, 8.917], [10.085, 5.843, 9.916], [5.766, 3.477, 14.27], [0.893, 6.554, 9.254], [7.012, 6.582, 7.415], [9.708, 3.09, 13.36], [3.934, 6.487, 6.036], [3.062, 7.959, 9.591], [9.583, 1.3, 7.364], [5.411, 6.386, 5.342], [4.66, 1.943, 6.316], [0.157, 7.94, 5.095], [6.974, 6.236, 5.814], [9.703, 9.452, 11.448], [3.049, 1.628, 9.677], [6.729, 2.354, 13.686], [1.915, 0.639, 7.552], [9.534, 1.0, 5.76], [1.792, 3.168, 7.681], [2.84, 7.321, 5.177], [8.152, 7.243, 8.375], [7.395, 0.229, 7.979], [2.162, 9.77, 5.291], [4.149, 7.168, 7.478], [7.429, 4.682, 5.495], [3.195, 5.057, 6.262], [1.643, 8.293, 5.674], [4.22, 1.356, 11.832], [3.177, 5.44, 11.371], [9.048, 9.944, 5.493], [7.467, 2.858, 7.409], [9.643, 6.784, 11.172], [5.07, 3.628, 10.525], [9.925, 2.702, 10.37], [4.41, 3.12, 7.406], [1.981, 0.748, 5.907], [5.43, 2.044, 10.97], [0.549, 1.87, 9.582], [5.428, 8.995, 8.796], [2.108, 2.905, 11.789], [7.337, 3.072, 5.801], [9.196, 7.953, 7.347], [1.437, 8.235, 7.271], [0.817, 9.522, 11.17], [9.246, 8.751, 18.198], [0.973, 8.52, 20.065], [2.415, 0.485, 23.365], [0.663, 6.884, 23.79], [2.134, 6.477, 13.595], [2.419, 9.732, 21.781], [7.374, 8.408, 20.076], [5.916, 9.739, 21.778], [9.414, 0.487, 23.363], [5.916, 7.212, 21.978], [7.54, 7.446, 18.258], [5.915, 0.489, 23.362], [0.823, 5.702, 19.296], [10.308, 7.668, 14.747], [5.915, 1.962, 21.972], [3.24, 7.337, 12.117], [7.667, 8.326, 22.261], [7.666, 4.444, 23.735], [5.915, 5.739, 23.366], [0.667, 3.072, 22.263], [4.167, 4.443, 23.738], [6.117, 6.029, 18.369], [9.581, 4.389, 19.627], [2.309, 10.238, 16.488], [4.444, 0.5, 19.574], [4.05, 3.252, 20.071], [8.032, 9.482, 15.632], [4.263, 8.427, 20.094], [0.666, 4.442, 23.735], [9.416, 7.207, 21.969], [7.474, 1.022, 20.07], [7.669, 6.886, 23.788], [7.591, 3.734, 20.052], [7.666, 3.076, 22.261], [2.416, 7.205, 21.975], [2.977, 4.174, 14.795], [4.164, 8.324, 22.265], [6.108, 10.264, 15.937], [7.666, 9.694, 23.736], [0.664, 9.691, 23.732], [2.487, 8.799, 15.147], [2.416, 1.955, 21.974], [2.45, 3.692, 17.721], [2.119, 0.692, 18.424], [4.164, 6.885, 23.793], [5.637, 4.523, 19.64], [9.417, 1.958, 21.974], [5.825, 3.18, 18.131], [5.902, 8.646, 17.823], [2.343, 4.396, 19.641], [4.165, 3.075, 22.263], [1.917, 6.987, 15.481], [8.944, 6.305, 19.264], [7.582, 2.19, 18.52], [2.415, 5.735, 23.367], [5.915, 4.49, 21.78], [4.165, 1.635, 23.789], [4.167, 9.693, 23.738], [6.238, 10.04, 19.642], [7.665, 1.636, 23.787], [9.413, 9.735, 21.778], [6.455, 0.979, 14.471], [4.32, 7.343, 18.234], [9.417, 4.484, 21.777], [0.666, 1.633, 23.793], [2.905, 8.767, 17.942], [2.762, 9.834, 19.688], [5.559, 8.646, 14.857], [9.415, 5.738, 23.361], [0.597, 5.13, 15.746], [0.667, 8.321, 22.26], [2.418, 4.484, 21.782], [6.835, 0.555, 17.668], [3.866, 5.75, 19.442], [9.223, 3.234, 18.072], [6.084, 7.721, 13.381], [7.692, 8.099, 12.379], [0.7, 3.281, 20.167], [6.972, 6.228, 14.387], [9.599, 8.772, 16.148], [8.54, 6.912, 16.596], [4.873, 8.472, 12.086], [9.122, 5.916, 14.78], [3.904, 1.922, 18.03], [5.081, 5.215, 15.032], [1.68, 4.508, 12.932], [3.695, 6.447, 16.47], [0.777, 7.507, 17.192], [0.501, 2.809, 14.33], [10.552, 7.458, 18.866], [4.304, 0.365, 16.572], [2.246, 1.714, 15.974], [0.279, 10.166, 16.289], [4.684, 6.366, 13.357], [8.284, 2.817, 14.056], [1.671, 3.472, 15.878]]}, "run_times": ["melt and quench of 2 cells with the learned potential PET-MAD, 64 runs (168 atoms): 2,389 to 7,216 s each on 4 vCPUs (AMD EPYC, Intel Xeon).", "r²SCAN relaxation, 128 runs (168 atoms): 129 to 948 s each on 16 vCPUs (AMD EPYC, Intel Xeon).", "HSE06 single point, 4 runs (168 atoms): 418 to 875 s each on 16 vCPUs (AMD EPYC, Intel Xeon)."]}